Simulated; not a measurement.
{"formula": "CrRuIr4", "space_group": "C2/m", "property": "relaxed structure and formation energy", "method": {"name": "r²SCAN", "program": "our DFT code", "known_error": "On magnetic metals in our tests, it missed measured formation enthalpies by 0.08 eV per atom and volumes by 2% on average. Its competing phases and elements may have used any of our builds. Put on one zero, their energies agreed within 0.13 meV per atom in nine of ten, but about one magnetic run in fifty ended in another state."}, "notes": ["A learned potential took the relaxation's first steps, and DFT finished it. No distortion of lower symmetry was looked for, except any that an order of spins or orbitals brings, so the crystal may be unstable against one.", "The values with spin–orbit coupling rest on a further run, with no atom moved and the spins started along c. All the others leave it out. In our tests on six compounds, our DFT code and VASP differed by 0.01 eV per atom on average in the coupling's effect on the formation energy.", "The hull is built from a list of measured and predicted phases of these elements, in the same method. Most of those were relaxed by a learned potential and then loosely by DFT, which in a few left the potential's cell as it was.", "In our tests the cohesive energies of 22 transition metals missed by 0.4 eV per atom on average, and a compound carries its elements' errors in proportion.", "The states at the Fermi level are averaged over about 0.1 eV.", "A label such as Ir1 counts that element's sites, in the structure's order.", "The formation energy is relative to antiferromagnetic bcc Cr, hcp Ru and fcc Ir.", "Our list of phases has no other structure of this formula, so none was compared.", "r²SCAN puts the magnetic metals Cr, Fe and Co too low in energy beside many of their compounds, so one that has been made can seem unstable, most of all where that element is among its competing phases. In our tests, the formation energies of CoSb, Co₂P, Zr₂Co, HfCo₂, FeGe, FeSi and Cr₃Si lay about 0.1 to 0.2 eV per atom above measured ones, but those of Pt's alloys with Cr or Fe (CrPt₃, FePt, FePt₃ and Fe₃Pt) lay about as far below.", "r²SCAN can give a metal moments that are too large, or that the real one lacks, and can choose the wrong order."], "caution": "Some of these results are doubtful; see the notes after them.", "structure": {"cell": {"a": 4.672, "b": 8.099, "c": 4.669, "beta": 109.7}, "sites": [["Cr", "2a", 0, 0, 0], ["Ru", "2d", 0, 0.5, 0.5], ["Ir", "4g", 0, 0.3354, 0], ["Ir", "4h", 0, 0.1653, 0.5]], "relaxed_in": "r²SCAN", "before_relaxation": {"source": "a calculated one from the Alexandria database", "space_group": "C2/m", "cell": {"a": 4.685, "b": 8.155, "c": 4.681, "beta": 109.44}, "sites": [["Cr", "2a", 0, 0, 0], ["Ru", "2d", 0, 0.5, 0.5], ["Ir", "4g", 0, 0.3345, 0], ["Ir", "4h", 0, 0.1636, 0.5]]}}, "values": {"formation_energy_eV_per_atom": -0.104, "energy_above_hull_meV_per_atom": 79, "cohesive_energy_eV_per_atom": 6.48, "band_gap_eV": 0.0, "states_at_fermi_level_per_eV_per_atom": 0.9, "unenhanced_sommerfeld_coefficient_mJ_per_K2_per_mol_of_atoms": 2.13, "density_g_per_cm3": 18.41, "volume_Å3_per_atom": 13.86, "magnetic_order": "antiferromagnetic", "kind_of_order_is_decided_in_this_method": true, "net_moment_μB_per_formula_unit": 0.0, "formation_energy_with_spin_orbit_eV_per_atom": -0.115, "band_gap_with_spin_orbit_eV": 0.0, "states_at_fermi_level_with_spin_orbit_per_eV_per_atom": 0.88, "dimensions_of_bonding": 3, "is_polar": false, "nearest_neighbours_Å": {"Ir–Ir": 2.67, "Cr–Ru": 2.69, "Ru–Ir": 2.69}, "neighbours": {"Cr": "2 Ru at 2.69 Å and 10 Ir (8 at 2.69 and 2 at 2.72 Å) [cuboctahedron]", "Ru": "10 Ir (8 at 2.69 and 2 at 2.71 Å) and 2 Cr at 2.69 Å [cuboctahedron]", "Ir1": "7 Ir (1 at 2.67, 2 at 2.69 and 4 at 2.71 Å), 2 Ru at 2.69 Å and 3 Cr (2 at 2.69 and 1 at 2.72 Å) [cuboctahedron]", "Ir2": "7 Ir (1 at 2.68, 2 at 2.69 and 4 at 2.71 Å), 2 Cr at 2.69 Å and 3 Ru (2 at 2.69 and 1 at 2.71 Å) [cuboctahedron]"}, "lowest_mixture_of_other_formulas": [{"formula": "CrIr3", "space_group": "Pm-3m", "share_of_atoms": 0.667, "formation_energy_eV_per_atom": -0.249, "structure_is_from": "the Materials Project"}, {"formula": "RuIr", "space_group": "Pmma", "share_of_atoms": 0.333, "formation_energy_eV_per_atom": -0.052, "structure_is_from": "our own calculations"}], "energy_above_that_mixture_meV_per_atom": 79}, "notes_on_the_results": {"notes": ["In its magnetic order, a distortion shifts atoms by up to 0.01 Å, which is averaged out in the structure that is given."]}, "run_times": {"relaxation_and_ground_state": ["The learned potential PET-OMat, first guess at the structure, which DFT may not use (6 atoms): 13 s on 4 vCPUs (Intel Xeon).", "Our DFT code, r²SCAN single point, 3 runs (6 atoms): from 8 s (5×5×5 k-mesh, spin-polarised) to 19 s (576 k-points, spin-polarised, light settings) on 4 vCPUs, summing to 39 s.", "Our DFT code, r²SCAN single point, 13 runs (spin-polarised): from 6 s (6 atoms, 640 k-points, light settings) to 26 s (12 atoms, 486 k-points) on 16 vCPUs, summing to 2.9 min.", "Our DFT code, r²SCAN relaxation, 3 runs (spin-polarised): from 12 s (6 atoms, 8×8×8 k-mesh, 5 steps) to 43 s (12 atoms, 486 k-points, 4 steps) on 16 vCPUs (AMD EPYC), summing to 77 s.", "Our DFT code, r²SCAN single point with band energies, 2 runs (12 atoms, 486 k-points, bands at 290 k-points, spin-polarised): 37 to 38 s each on 16 vCPUs (AMD EPYC).", "Our DFT code, r²SCAN single point with density of states (12 atoms, 108 k-points, 864-point k-mesh for the density of states, spin-polarised): 21 s on 16 vCPUs (AMD EPYC).", "Our DFT code, r²SCAN+SOC single point with density of states (12 atoms, 108 k-points, 864-point k-mesh for the density of states): 1.8 min on 16 vCPUs (AMD EPYC).", "Together these used 2.1 vCPU-hours."]}}